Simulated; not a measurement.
{"formula": "Y2ZrCo", "space_group": "Pnma", "property": "plasma frequency and Fermi velocity", "method": {"name": "r²SCAN", "program": "The DFT code and BoltzTraP2 26.3.1", "known_error": "In our tests on 28 metals, its plasma frequencies missed the measured ones by 13% in the median and were mostly too high, most of all in the magnets Fe and FeSn, at 1.7 and 2.6 times the measured."}, "notes": ["BoltzTraP2 interpolated the bands from 664 irreducible k-points. The sums over the Fermi surface are at 300 K, without spin–orbit coupling. The plasma frequency is Drude's, unscreened. All electrons are taken to have one mean free path λ, which isn't calculated. Correlations that make electrons heavier are left out.", "These are the figures of the magnetic order that is given, and can change much with that order.", "The remaining notes are on the crystal's structure and ground state.", "r²SCAN puts the magnetic metals Cr, Fe and Co too low in energy beside many of their compounds, so one that has been made can seem unstable, most of all where that element is among its competing phases."], "caution": "The crystal's structure or ground state is in some doubt; see the notes after the results.", "values": {"plasma_frequency_eV": 2.03, "rms_fermi_velocity_1e5_m_per_s": 1.87, "resistivity_times_mean_free_path_1e-16_ohm_m2": 24.1, "lowest_plasma_frequency_eV": 1.9, "highest_plasma_frequency_eV": 2.26, "resistivity_times_mean_free_path_along_best_axis_1e-16_ohm_m2": 19.6, "resistivity_times_mean_free_path_along_worst_axis_1e-16_ohm_m2": 27.4, "spin_polarisation_of_current_percent": 1}, "structure": {"cell": {"a": 6.628, "b": 9.37, "c": 6.179}, "sites": [["Y", "8d", 0.1786, 0.0672, 0.181], ["Zr", "4c", 0.0517, 0.25, 0.6488], ["Co", "4c", 0.3845, 0.25, 0.4882]], "relaxed_in": "r²SCAN", "starting_structure": "a calculated one from the Alexandria database"}, "ground_state": {"method": "r²SCAN", "program": "dft", "energy_above_hull_meV_per_atom": 138, "magnetic_order": "ferromagnetic", "kind_of_order_is_decided_in_this_method": false}, "notes_on_the_results": {"notes": ["The plasma frequency is 2.26 eV along a, 1.90 along c and 1.90 along b, with a root mean square of 2.03.", "The resistivity times λ is 19.6 × 10⁻¹⁶ Ω m² along a, 26.9 along b and 27.4 along c, with a harmonic mean of 24.1.", "The mean plasma frequency is 1.45 eV for the majority spin and 1.43 eV for the minority spin, which add in squares. In these sums the two spins have 0.63 and 0.45 states per eV and atom, with root-mean-square velocities of 1.74 and 2.04 × 10⁵ m/s. With one relaxation time, the current's spin polarisation is 1%, in favour of the majority spin.", "The remaining notes are on the crystal's structure and ground state.", "The magnetic order is undecided, since the lowest states are too close to rank with confidence. DFT often gives a metal weak moments that the real one lacks, so this one's may not be real."]}, "run_times": {"this_property": ["r²SCAN single point with band energies, 8 runs (16 atoms, 240 k-points, spin-polarised): from 54 s (bands at 45 k-points) to 2.3 min (bands at 105 k-points) on 16 vCPUs, summing to 13 min.", "BoltzTraP2, band interpolation and Boltzmann transport, 4 runs (16 atoms): from 5 s (22 bands, 45 irreducible k-points) to 10 s (24 bands, 664 irreducible k-points) on 4 vCPUs (AMD EPYC), summing to 27 s.", "Together these used 3.5 vCPU-hours."]}}